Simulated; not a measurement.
{"fragment": "CH3C(C)CHC(CH3)CH2O", "formula": "C7H9O", "face": "Ru(0001)", "about": "Part of a network of reactions for the thermal atomic layer deposition of Ru on itself. The slab was cut from the crystal at rev-vdW-DF2's lattice (a = 2.711, c = 4.276 Å), and is 6.4 Å thick, with its lowest 50% of atoms held. In rev-vdW-DF2's tests of this slab with Cl, CO and an adatom, a finer k-mesh than the energies' moved an energy of adsorption by up to 0.01 eV (0.5%), a wider cell (where the site was the same) by 0.01 eV (0.6%), and more held layers by 0.07 eV (3.3%), where the percentages are of those energies' mean size.", "method": "Plane-wave PAW DFT. rev-vdW-DF2 made the structures and vibrations, from starts that learned potentials proposed, and r²SCAN+rVV10, optB88-vdW and RPBE are single points on those structures. optB88-vdW is close kin to rev-vdW-DF2, so their agreement shows little, and RPBE has no dispersion, so it binds large fragments too weakly. A star marks what is adsorbed. Each fragment is alone in its cell on a clean face, where a film that grows is crowded and rough. Energies are electronic, with no zero-point energy unless they say so. The slab is Ru64, with its lowest 32 atoms held, in a cell of 1.02 nm² by 22.5 Å, with a dipole correction. Its k-mesh is 2×2 shifted for structures and 3×3 shifted for energies, which are extrapolated from a Gaussian smearing of 0.2 eV. Each energy had a search for lower electronic states. rev-vdW-DF2's also tested for a magnet, and the other methods have spin only where it found one. Free molecules and solids were relaxed in rev-vdW-DF2 too, in cells and meshes of their own, and each method has one cutoff for them and the slab. Atoms count as bonded within 1.22 times the sum of their covalent radii plus 0.1 Å, and hollows of different stacking aren't told apart. Wavenumbers are with the slab held still, so by the reduced mass the stretch of a bond to one of its atoms is too low, by up to about half where that atom is much the lighter.", "search": "The learned potential PET-MAD relaxed 112 starts, which were made by docking it at random sites. It then tried 96 changes to the lowest. Another learned potential relaxed 144 more starts. DFT relaxed 5 of the proposed structures.", "known_errors": ["Against 9 binding energies of H, O and small molecules on Ru, Rh and Ir, derived from measurements, the mean absolute error was 0.33 eV (29% of the mean size) in rev-vdW-DF2, 0.49 (43%) in r²SCAN+rVV10, 0.33 (29%) in optB88-vdW and 0.29 (25%) in RPBE. In rev-vdW-DF2, all of them were too strong. RPBE's error is mostly that of NH₃ and two alkanes, which it binds too weakly or not at all. In rev-vdW-DF2, 7 differences between them of over 0.2 eV (0.61 on average) were 25% off, and 100% had the right sign. So rev-vdW-DF2 missed our pass mark (0.2 eV and 25%, with differences under 50% off and 85% right in sign). Trends between faces are barely tested. No measured case had a halogen, a precursor or a large ligand, or was on Mo or a compound.", "A random 75 early fragments were searched again, about three times as hard and from another seed. In rev-vdW-DF2 that found a state over 0.1 eV lower (3% of a mean formation energy) in 6 of them, by at most 0.8 eV. The larger ones among them had had about 50 to 65 starts on PET-MAD, where later ones have 112."], "first_starts_that_became_something_else_on_PET-MAD": {"CH3C(C)CHC(CH3)CHO* + H*": 17, "cyclo[C(CH3)CCH(C(CH2O)(CH3))]*": 1, "CH3C(C)CHCH(CH3)CHO*": 1, "CH3C(C)CHC(CH3)CO* + 2 H*": 1}, "formation_energy_eV": {"reaction": "7 CH4(g) + H2O(g) → CH3C(C)CHC(CH3)CH2O* + 10.5 H2(g)", "rev-vdW-DF2": 4.76, "r²SCAN+rVV10": 5.28, "optB88-vdW": 4.82, "RPBE": 7.89, "range": "3.13 eV, 55% of their mean size (0.52 eV without RPBE)", "signs": "agree"}, "in_rev-vdW-DF2": {"bonded": "C to 3 Ru; C to 1 Ru (×3); O to 2 Ru", "bonds_to_the_slab_Å": {"C1–Ru(s)": [2.0, 2.02, 2.08], "C2–Ru(s)": [2.18], "C7–Ru(s)": [2.46], "C9–Ru(s)": [2.2], "O17–Ru(s)": [2.1, 2.11]}, "own_bonds_Å": {"C1–C2": 1.44, "C2–C3": 1.51, "C2–C7": 1.47, "C7–C9": 1.44, "C9–C10": 1.52, "C9–C14": 1.53, "C14–O17": 1.43}, "bader_charge_e": -1.14, "bader_charges_e": {"C1": -0.5, "C2": -0.07, "C3": 0.03, "C7": -0.12, "C9": -0.1, "C10": 0.02, "C14": 0.48, "O17": -0.98}, "work_function_eV": {"clean": 5.3, "with_it": 4.33}, "d_band_centre_of_the_bonded_atoms_when_clean_eV": -1.46, "largest_move_of_a_slab_atom_Å": 0.14, "wavenumbers_cm-1": "86 117 132 178 181 215 246 270 282 311 329 385 396 430 469 514 535 573 624 796 873 883 933 946 955 996 1005 1013 1103 1171 1220 1249 1284 1316 1344 1349 1378 1407 1409 1422 1426 1428 2876 2886 2906 2939 2943 2950 2966 2966 2991", "poses_and_their_eV_above_it_on_the_structures_mesh": [["C to 3 Ru; C to 1 Ru (×3); O to 2 Ru", 0.0], ["C to 3 Ru; C to 1 Ru (×3); O to 2 Ru", 0.19], ["C to 3 Ru; C to 1 Ru (×3); O to 2 Ru", 0.26], ["C to 3 Ru; C to 1 Ru (×3); O to 1 Ru", 0.34], ["C to 3 Ru; C to 1 Ru (×3); O to 1 Ru", 0.44]], "structure_Å": "C1 0.00 0.00 1.27; C2 1.06 -0.46 2.13; C3 0.89 -1.60 3.10; H4 0.66 -1.21 4.10; H5 0.06 -2.26 2.79; H6 1.81 -2.20 3.16; C7 2.32 0.29 2.16; H8 3.17 -0.32 2.50; C9 2.51 1.72 2.29; C10 3.78 2.13 3.01; H11 4.04 3.18 2.79; H12 3.65 2.04 4.10; H13 4.64 1.51 2.71; C14 1.30 2.54 2.73; H15 1.65 3.45 3.25; H16 0.67 1.96 3.43; O17 0.45 2.98 1.67; Ru(s) 1.43 -0.84 0.02; Ru(s) 0.03 1.64 0.09; Ru(s) -1.38 -0.83 0.09; Ru(s) 2.78 1.55 0.11; Ru(s) 1.36 3.87 0.00"}, "run_times": ["a search for a fragment's poses with the learned potential PET-MAD (81 atoms): 466 s on 16 vCPUs (AMD EPYC).", "relaxations with a learned potential, and not DFT (81 atoms): 33 s on one shared H100.", "rev-vdW-DF2 relaxation of a slab, 6 runs (64 to 81 atoms): 29 to 261 s each on 16 vCPUs (AMD EPYC).", "rev-vdW-DF2 single point on a slab, with a search for lower electronic states, 3 runs (64 to 81 atoms): 16 to 310 s each on 16 vCPUs (AMD EPYC).", "r²SCAN+rVV10 single point on a slab, with a search for lower electronic states, 2 runs (64 to 81 atoms): 130 to 158 s each on 16 vCPUs (AMD EPYC).", "optB88-vdW single point on a slab, with a search for lower electronic states, 2 runs (64 to 81 atoms): 32 to 51 s each on 16 vCPUs (AMD EPYC).", "RPBE single point on a slab, with a search for lower electronic states, 2 runs (64 to 81 atoms): 24 to 50 s each on 16 vCPUs (AMD EPYC).", "rev-vdW-DF2 force constants of an adsorbate by finite differences in the DFT code, 3 runs (81 atoms): 524 to 835 s each on 16 vCPUs (AMD EPYC)."]}